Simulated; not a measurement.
{"formula": "Pd2AuZn4", "space_group": "I4/mmm", "property": "electric field gradients and quadrupole couplings", "method": {"name": "r²SCAN", "program": "our DFT code", "known_error": "These runs use's own PAW data, which differ from the ground state's."}, "notes": ["The gradients are for atoms at rest. Vzz is the tensor's principal value of largest size. A coupling is the size of eQVzz/h, for the isotope's tabulated quadrupole moment Q (Stone, IAEA, INDC(NDS)-0833, 2021).", "Spin–orbit coupling is left out, which can move the gradients at and beside Au. In our tests it moved some heavy elements' by next to nothing, and Bi's in Bi₂Se₃ by over half."], "caution": "Some of these results are doubtful; see the notes after them.", "structure": {"cell": {"a": 6.117, "c": 5.914}, "sites": [["Pd", "4c", 0, 0.5, 0], ["Au", "2a", 0, 0, 0], ["Zn", "8f", 0.25, 0.25, 0.25]], "relaxed_in": "r²SCAN", "starting_structure": "a calculated one from the Alexandria database"}, "values": {"sites": {"Pd": {"Vzz_1e21_V_per_m2": 6.35, "asymmetry": 0.82, "isotope": "105Pd", "quadrupole_coupling_size_MHz": 101, "highest_NQR_line_MHz": 27.6}, "Au": {"Vzz_1e21_V_per_m2": 16.0, "asymmetry": 0.0, "Vzz_axis": "along c", "isotope": "197Au", "quadrupole_coupling_size_MHz": 211, "highest_NQR_line_MHz": 106}, "Zn": {"Vzz_1e21_V_per_m2": 6.94, "asymmetry": 0.25, "isotope": "67Zn", "quadrupole_coupling_size_MHz": 20.5, "highest_NQR_line_MHz": 6.07}}}, "ground_state": {"method": "r²SCAN", "program": "our DFT code", "energy_above_hull_meV_per_atom": 59, "magnetic_order": "none"}, "notes_on_the_results": {"notes": ["By Löwdin's projections in our DFT code, Au's d orbitals hold 9.78 electrons, and dxy + dx²−y² − (dxz + dyz)/2 − dz² is −0.01, with z along the axis of Vzz. These counts move charge from anions to cations, so they compare only between sites with like neighbours, and to about 0.03 electron. A positive imbalance makes Vzz more positive, but uneven p orbitals, which aren't counted, often outweigh it.", "The gradient at Pd is what is left of large parts that cancel. In our repeats of gradients over 0.3 × 10²¹ V/m² that passed our other checks, our DFT code's and VASP's sizes differed by over a quarter at 3 of 36 sites of Pd.", "The gradient at Au is less sure than the known error says. Those of linear gold(I) were 11 to 38% too small, and those of square-planar gold(III) up to 1.9 mm/s off, most of all where the measured one is near zero.", "At Pd and Zn, a coarser mesh of k-points may change the gradient by up to a quarter, or by 0.04 × 10²¹ V/m² where it is small.", "Where the asymmetry is near 1, Vzz's sign and axis say little."]}, "run_times": {"this_property": ["Our DFT code, r²SCAN single point with electric field gradients (7 atoms, 16×16×16 k-mesh): 39 s on 4 vCPUs (Intel Xeon).", "Our DFT code, r²SCAN single point with electric field gradients on a coarser k-mesh as a check (7 atoms, 12×12×12 k-mesh): 34 s on 4 vCPUs (Intel Xeon).", "Our DFT code, r²SCAN single point (7 atoms, 768 k-points): 16 s on 4 vCPUs (AMD EPYC).", "Together these used 5.9 vCPU-minutes."]}}